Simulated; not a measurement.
{"formula": "AgIn5S8", "space_group": "F-43m", "property": "point defect", "of": {"defect": "Ag on In's site", "site": ["In", "4c", 0.25, 0.25, 0.25]}, "method": {"name": "r²SCAN supercell at one k-point, searched from several starting structures in PBEsol, corrected for its size, and set against HSE06's band edges", "program": "VASP 6.6.1, with our DFT code for the band edges and the permittivity, and pydefect 0.10.1 for the correction"}, "notes": ["Where Ag has a partly filled d or f shell, its levels are less sure, since r²SCAN misplaces such a shell.", "The remaining notes are on the crystal's structure and ground state.", "r²SCAN puts Cu's and Ag's filled d levels too high, so such a compound's gap is typically 0.6 to 1.1 eV too narrow, and can close."], "caution": "Some of these results are doubtful; see the notes after them.", "values": {"host_band_gap_eV": 0.95, "stable_charges": [0, -2], "further_charges_may_be_stable": true, "transition_levels": [{"charges": "0/-2", "above_valence_band_eV": 0.38, "below_conduction_band_eV": 0.57}], "formation_energy_with_fermi_level_at_valence_band_top_eV": {"+2": 1.71, "+1": 1.33, "0": 1.24, "-2": 2.0}, "formation_energy_with_fermi_level_in_mid_gap_eV": 1.06, "growth_for_these_energies": {"favours_the_defect": "most", "chemical_potentials_from_elements_at_0_K_eV": {"Ag": -0.34, "In": -1.96}, "in_equilibrium_with": ["elemental S", "solid AgInS₂ from the Materials Project"]}, "opposite_growth": {"chemical_potentials_from_elements_at_0_K_eV": {"Ag": -0.05, "In": -0.38}, "in_equilibrium_with": ["solid In₂S₃ from the Materials Project", "solid InS from the Materials Project"], "adds_to_formation_energy_eV": 1.29}}, "structure": {"cell": {"a": 10.882}, "sites": [["Ag", "4a", 0, 0, 0], ["In", "4c", 0.25, 0.25, 0.25], ["In", "16e", 0.6309, 0.6309, 0.6309], ["S", "16e", 0.3839, 0.3839, 0.3839], ["S", "16e", 0.8676, 0.8676, 0.8676]], "relaxed_in": "r²SCAN", "starting_structure": "a calculated one from the Materials Project"}, "ground_state": {"method": "r²SCAN", "program": "our DFT code", "energy_above_hull_meV_per_atom": 0, "magnetic_order": "none"}, "notes_on_the_results": {"notes": ["Charges from +2 to −4 were calculated, in a supercell of 56 atoms whose images lie 10.9 Å apart. There, at one mean-value k-point, away from Γ, VASP relaxed 24 defect structures with PBEsol, and then, with r²SCAN, the best at each charge that the defect held. A relaxation stops, often at its first step in the second functional, once it is predicted to gain under 4 meV more in the first or 8 meV in the second, and that gain is counted. One that runs out of steps may have up to 50 meV left. The size correction (after Kumagai and Oba) uses a static permittivity of 12.8, from our DFT code's perturbation theory with r²SCAN. That functional gives this crystal a direct gap of only 0.51 eV, so the permittivity is a rough one, from a coarse k-mesh that avoids the points of high symmetry. Of two sites it is on the one that is lowest at a charge of −2, by 1.61 eV in PBEsol. Its other charges were started only there, and on another site its levels may differ.", "Aligned by the mean electrostatic potential, HSE06's valence-band top lies 0.45 eV below r²SCAN's, and its conduction-band bottom 0.08 eV above r²SCAN's, whose gap is 0.43 eV with the supercell's settings. Unless it is said below, a deep level stays put while those edges move, so its depth changes by that edge's shift.", "The level (0/−2) is where those two charges cross, but the charge −1 may be stable between them, since no state was found that holds its hole, but with a calculated band mass of 1.2 free-electron masses that would be bound too tightly for a hydrogen-like model. The charge of 0 may not be stable at all, since the state at a charge of −1 may lie lower. No positive state was found to be stable in the gap (though the crossing (+1/0) lies only 0.09 eV inside the valence band).", "At a charge of −2, it has 4 S at 2.56 to 2.62 Å, where In had 4 S at 2.52 Å. At a charge of 0, it has 4 S at 2.50 to 2.59 Å, where In had 4 S at 2.52 Å, and 2 S atoms have moved 0.8 to 0.9 Å off their sites, and two S have formed a bond of 2.14 Å.", "These further numbers aren't settled. With a calculated band mass of 1.2 free-electron masses, a hydrogen-like model would bind the hole at a charge of −1 by roughly 0.39 eV, though it doesn't hold for so tight an orbit.", "At a charge of +2 and +1, where it isn't stable, the last carriers may be the band's own, which only so small a cell holds near the defect. Only the nearest neighbours are listed, so longer bonds may be left out.", "The remaining notes are on the crystal's structure and ground state.", "Learned potentials relaxed some other structures of this formula and put them higher, and DFT didn't calculate them, so one may still be lower."], "on_the_method": {"known_error": "This sort of defect wasn't checked systematically, but donors' levels deeper than 0.1 eV were 0.4 eV from measured ones on average, and anion vacancies' 0.6 eV; formation energies were 0.5 eV off for Schottky and Frenkel pairs, nearly all in halides, and a like calculation of neutral oxygen vacancies was 0.8 eV off."}}, "run_times": {"this_property": ["Our DFT code, r²SCAN single point (14 atoms, 3×3×3 k-mesh): 5 s on 4 vCPUs (AMD EPYC 9R45).", "Our DFT code, HSE06 single point with band energies (14 atoms, 4×4×4 k-mesh, bands at 1 k-point): 77 s on 16 vCPUs (Intel Xeon).", "Our DFT code, HSE06 single point (14 atoms, 4×4×4 k-mesh): 43 s on 16 vCPUs (Intel Xeon).", "Our DFT code, r²SCAN single point with band energies (14 atoms, 4×4×4 k-mesh, bands at 4 k-points): 20 s on 4 vCPUs (Intel Xeon).", "Our DFT code, r²SCAN DFPT permittivity and Born charges with their ground state (14 atoms, 3×3×3 k-mesh): 5.4 min on 4 vCPUs (Intel Xeon).", "Our DFT code, r²SCAN DFPT Γ-point phonons with their ground state (14 atoms, 3×3×3 k-mesh): 10 min on 16 vCPUs (Intel Xeon).", "pydefect, finite-size charge corrections, 25 runs: 2 to 3 s each on 4 vCPUs (Intel Xeon), summing to 51 s.", "Its runs, timed or not, include those on the perfect crystal, and any on an element, but not those behind its hull of competing phases."]}}